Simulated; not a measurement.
{"formula": "AgCuGa2O4", "space_group": "P-6m2", "property": "point defect", "of": {"defect": "Ga on Cu's site"}, "method": {"name": "HSE06 supercell at one k-point, with the atoms held where r²SCAN left them after a search in PBEsol, and corrected for its size", "program": "VASP 6.6.1, with our DFT code for the band gap and the permittivities, and pydefect 0.10.1 for the correction"}, "notes": ["Charges from +2 to 0 were calculated, in a supercell of 96 atoms whose images lie 10.3 Å apart. There, at one mean-value k-point, away from Γ, VASP relaxed eight defect structures with PBEsol, and then, with r²SCAN, the best at each charge that the defect held. A relaxation stops, often at its first step in the second functional, once it is predicted to gain under 4 meV more in the first or 8 meV in the second, and that gain is counted. One that runs out of steps may have up to 50 meV left. The size correction (after Kumagai and Oba) uses a static permittivity of 7.6 to 11.6 by axis.", "Only the nearest neighbours are listed, so longer bonds may be left out.", "The remaining notes are on the crystal's structure and ground state.", "r²SCAN binds monovalent Cu in oxides too weakly against divalent Cu and the metal, by about 0.1 eV for each Cu atom in our test against measurement. So it makes Cu₂O unstable against CuO and Cu, though the real one is stable.", "r²SCAN puts Cu's and Ag's filled d levels too high, so such a compound's gap is typically 0.8 to 1.5 eV too narrow, and can close."], "caution": "Some of these results are doubtful; see the notes after them.", "structure": {"cell": {"a": 2.976, "c": 11.924}, "sites": [["Ag", "1a", 0, 0, 0], ["Cu", "1d", "1/3", "2/3", 0.5], ["Ga", "2i", "2/3", "1/3", 0.2605], ["O", "2g", 0, 0, 0.1763], ["O", "2h", "1/3", "2/3", 0.3449]], "relaxed_in": "r²SCAN", "starting_structure": "a calculated one from the Open Quantum Materials Database"}, "values": {"host_band_gap_eV": 1.64, "stable_charges": [2, 1, 0], "further_charges_may_be_stable": true, "transition_levels": [{"charges": "+2/+1", "above_valence_band_eV": 0.44, "below_conduction_band_eV": 1.2}, {"charges": "+1/0", "above_valence_band_eV": 1.2, "below_conduction_band_eV": 0.44}]}, "ground_state": {"method": "r²SCAN", "program": "our DFT code", "energy_above_hull_meV_per_atom": 31, "magnetic_order": "none"}, "notes_on_the_results": {"notes": ["VASP then ran HSE06 on three of the defect's structures and on the perfect cell, with the atoms held. Those are the states that were stable in r²SCAN or might become so, and the hybrid hasn't tested any other charge. The valence-band top is the perfect cell's highest level, moved by r²SCAN's step from its k-point to the true top, and the gap of 1.6 eV is HSE06's by our DFT code.", "As the Fermi level rises through the gap, the defect's charge goes from +2 to +1, then 0. (+2/+1) lies 0.44 eV above the valence-band top and 1.20 eV below the conduction-band bottom. (+1/0) lies 1.20 eV above the valence-band top and 0.44 eV below the conduction-band bottom. No negative state was found to be stable in the gap.", "Counting from the valence-band top, the study from r²SCAN's energies, in the same gap, has (+2/+1) at 0.62 eV; (+1/0) at 1.23 eV.", "At a charge of +2, it has 2 O at 1.85 Å, where Cu had 2 O at 1.85 Å, and lies 0.7 Å off the site. At a charge of +1, with one unpaired electron and 61% of the atoms' spin on two Cu and one Ga, it has 2 O at 1.93 Å, where Cu had 2 O at 1.85 Å, and lies 0.7 Å off the site. At a charge of 0, it has 2 O at 2.00 Å, where Cu had 2 O at 1.85 Å, and lies 0.6 Å off the site.", "At a charge of +2, HSE06 leaves a force of 0.8 eV/Å, net of any in the perfect cell, on an atom, so that state might gain up to some tenths of an eV by relaxing.", "No run was made at a negative charge, since the search stops where PBEsol shows no level of the defect's own for more electrons, so such a state isn't ruled out."], "on_the_method": {"known_error": "This sort of defect wasn't checked systematically, but donors' levels deeper than 0.1 eV were 0.3 eV from measured ones on average, and anion vacancies' 0.5 eV."}}, "run_times": {"this_property": ["Our DFT code, r²SCAN single point (8 atoms, 128 k-points): 8 s on 4 vCPUs (AMD EPYC).", "Our DFT code, HSE06 single point with band energies (8 atoms, 243 k-points, bands at 4 k-points): 70 s on 16 vCPUs (AMD EPYC).", "Our DFT code, r²SCAN single point with band energies (8 atoms, 300 k-points, bands at 4 k-points): 6 s on 4 vCPUs (AMD EPYC).", "Our DFT code, r²SCAN DFPT Γ-point phonons, permittivity and Born charges with their ground state (8 atoms, 363 k-points, further k-points of its own for the field's response): 34 s on 16 vCPUs (AMD EPYC).", "pydefect, finite-size charge corrections, 9 runs: 2 to 4 s each on 4 vCPUs (AMD EPYC), summing to 26 s.", "Its runs, timed or not, include those on the perfect crystal, and the semilocal search for the defect's structures."]}}